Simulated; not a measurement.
{"formula": "TiNbMnFe", "space_group": "F-43m", "property": "Bader charges", "method": {"name": "r²SCAN, with Bader's analysis of the density", "program": "our DFT code", "known_error": "In our tests on over 100 crystals, our DFT code's and VASP's mean charges of an element differed by 0.01 e in the median, and by about 0.3 e at most, in perchlorates, where our DFT code's match a calculation with all the electrons."}, "notes": ["A Bader charge is not an oxidation state: in a salt it's usually smaller, and in an alloy it also counts how the atoms share the space.", "Our own script averages the atoms' charges, and gives any maximum of the density on a bond between two like atoms of a non-metal or metalloid to those atoms.", "Electrons between the atoms, as in an electride, count as an atom's unless the density has a maximum there.", "The remaining notes are on the crystal's structure and ground state.", "r²SCAN puts the magnetic metals Cr, Fe and Co too low in energy beside many of their compounds, so one that has been made can seem unstable, most of all where that element is among its competing phases."], "values": {"mean_charges_e": {"Ti": 1.31, "Nb": 0.72, "Mn": -0.85, "Fe": -1.18}, "mean_basin_volumes_Å3": {"Ti": 9.5, "Nb": 14.2, "Mn": 14.7, "Fe": 15.5}}, "structure": {"cell": {"a": 5.996}, "sites": [["Ti", "4a", 0, 0, 0], ["Nb", "4b", 0.5, 0.5, 0.5], ["Mn", "4c", 0.25, 0.25, 0.25], ["Fe", "4d", 0.75, 0.75, 0.75]], "relaxed_in": "r²SCAN", "starting_structure": "a calculated one from the Alexandria database"}, "ground_state": {"method": "r²SCAN", "program": "our DFT code", "energy_above_hull_meV_per_atom": 54, "magnetic_order": "none"}, "run_times": {"this_property": ["Our DFT code, r²SCAN single point with Bader charges (4 atoms, 16×16×16 k-mesh): 19 s on 4 vCPUs (AMD EPYC)."]}}